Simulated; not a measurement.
{"formula": "SiC", "space_group": "F-43m", "property": "point defect", "of": {"defect": "Mn on Si's site"}, "method": {"name": "r²SCAN supercell at one k-point, searched from several starting structures in PBEsol, corrected for its size, and set against HSE06's band edges, with the energies of the states that are stable or nearly so from a larger supercell of 144 atoms", "program": "VASP 6.6.1, with our DFT code for the band edges and the permittivity, and pydefect 0.10.1 for the correction", "known_error": "Twenty-nine levels of Ti to Cu, nearly all in tetrahedral semiconductors, were 0.2 eV from measured ones on average, but both in gaps of over 3.5 eV were 0.8 too high; formation energies were 0.5 eV off for Schottky and Frenkel pairs, nearly all in halides, and a like calculation of neutral oxygen vacancies was 0.8 eV off; those tests had no larger supercell. This method failed a later check on 3d metals on a host atom's site, though it would have passed without the cases in Ge. It missed 8 of 35 measured levels, and we allowed at most a fifth. With each missed one put at a band edge, it was off by 19% of the gap on average, and a guess of mid-gap by 23%. That leaves out 10 more, which it hadn't been run for. Of the 19 in hosts other than Ge it missed 1, and was off by 10%, against that guess's 24%."}, "notes": ["Where Mn has a partly filled d or f shell, its levels are less sure, since r²SCAN misplaces such a shell.", "Only the nearest neighbours are listed, so longer bonds may be left out.", "The remaining notes are on the crystal's structure and ground state.", "The gap in r²SCAN is typically 20 to 30% too narrow, by our tests."], "caution": "Some of these results are doubtful; see the notes after them.", "structure": {"cell": {"a": 4.356}, "sites": [["Si", "4a", 0, 0, 0], ["C", "4c", 0.25, 0.25, 0.25]], "relaxed_in": "r²SCAN", "starting_structure": "a measured one from the Crystallography Open Database"}, "values": {"host_band_gap_eV": 2.23, "stable_charges": [1, 0, -1], "transition_levels": [{"charges": "+1/0", "above_valence_band_eV": 1.55, "below_conduction_band_eV": 0.68}, {"charges": "0/-1", "above_valence_band_eV": 2.01, "below_conduction_band_eV": 0.22}], "formation_energy_with_fermi_level_at_valence_band_top_eV": {"+1": 1.11, "0": 2.67, "-1": 4.67, "-2": 7.16}, "formation_energy_with_fermi_level_in_mid_gap_eV": 2.23, "growth_for_these_energies": {"favours_the_defect": "most", "chemical_potentials_from_elements_at_0_K_eV": {"Mn": -0.25, "Si": -0.6}, "in_equilibrium_with": ["elemental C", "solid Mn₅Si₃ from the Materials Project"]}, "unpaired_electrons": {"+1": 2, "0": 3, "-1": 4}, "capture_of_a_carrier": {"charge_before": 0, "captures": "hole", "zero_phonon_line_eV": 1.55, "relaxation_energy_eV": 0.31, "mean_phonon_energy_meV": 79, "huang_rhys_factor": null, "classical_barrier_to_nonradiative_capture_eV": null, "emission_peak_if_radiative_eV": 1.24, "emission_width_at_300_K_eV": 0.39}}, "ground_state": {"method": "r²SCAN", "program": "our DFT code", "energy_above_hull_meV_per_atom": 0, "magnetic_order": "none"}, "notes_on_the_results": {"notes": ["Charges from +3 to −3 were calculated, in a supercell of 72 atoms whose images lie 9.7 Å apart. There, at one mean-value k-point, away from Γ, VASP relaxed 35 defect structures with PBEsol, and then, with r²SCAN, the best at each charge that the defect held. A relaxation stops, often at its first step in the second functional, once it is predicted to gain under 4 meV more in the first or 8 meV in the second, and that gain is counted. One that runs out of steps may have up to 50 meV left. The size correction (after Kumagai and Oba) uses a static permittivity of 9.8.", "Aligned by the mean electrostatic potential, HSE06's valence-band top lies 0.50 eV below r²SCAN's, and its conduction-band bottom 0.01 eV above r²SCAN's, whose gap is 1.72 eV with the supercell's settings. Unless it is said below, a deep level stays put while those edges move, so its depth changes by that edge's shift.", "With r²SCAN, VASP also relaxed the states that are stable or nearly so in a larger supercell, of 144 atoms whose images lie 12.7 Å apart, and corrected them likewise. That changed their energies by −0.06 eV at +1, −0.01 eV at 0, 0.00 eV at −1 and −0.04 eV at −2. The results include those changes, while the structures, the relaxation that follows a capture and any other state's energy are the first cell's. Counting from the valence-band top, the first cell alone gave (+1/0) at 1.50 eV; (0/−1) at 2.00 eV.", "At a charge of +1, with two unpaired electrons and 83% of the atoms' spin on one Mn, it has 4 C at 1.91 Å, where Si had 4 C at 1.89 Å. At a charge of 0, with three unpaired electrons and 88% of the atoms' spin on one Mn, it has 4 C at 1.96 Å, where Si had 4 C at 1.89 Å. At a charge of −1, with four unpaired electrons and 92% of the atoms' spin on one Mn, it has 4 C at 2.00 Å, where Si had 4 C at 1.89 Å.", "At a charge of 0 the defect can capture a hole from the valence-band top, which frees 1.55 eV. The atoms then move, by 0.7 amu^½ Å in mass-weighted distance, and give 0.31 eV to phonons, so the emission peaks at 1.24 eV. Of that relaxation, 0.10 eV is the correction for the cell's size, mostly for the ions' polarisation beyond it. The motion and its forces are only those within the cell. By the forces that set off that motion, the phonons' mean energy is 79 meV. That makes the band 0.37 eV wide at half its height in the cold, and 0.39 eV at 300 K. The classical barrier to capture and the Huang–Rhys factor are too sensitive to the small forces that were left on the initial structure to be given. Any error in HSE06's gap passes into these energies. Stiff modes rule the phonons' mean energy, so a Huang–Rhys factor made from it would be a lower bound. This isn't the light of a transition within Mn's own d or f shells, which wasn't calculated. In our tests in GaN, this method's emission peaks were 0.15 to 0.9 eV too low.", "With the Fermi level at the valence-band top, the formation energy is 2.80 eV at a charge of +3 and 11.86 eV at −3. By these runs those charges are never stable, and in a larger cell the defect may not keep them.", "Elemental Mn is taken as antiferromagnetic, body-centred cubic δ-Mn. That came out below α-Mn, the real form at room temperature, in the collinear magnetic orders that we calculated.", "The functionals r²SCAN and HSE06 agree that this defect can turn positive (a donor level) or negative (an acceptor level), but not on its charges: in r²SCAN it is stable at a charge of +1, 0 and −1; in HSE06 at +1, 0, −1 and −2. A level counts here however deep it is, and needn't dope the crystal. The defect has no settled list of charges in DD-RSH-CAM. Of the levels that can be compared, (+1/0) differs most: r²SCAN and HSE06 put it 70% and 52% of the way up their gaps, and differ by 18% of the gap. Levels that aren't settled in DD-RSH-CAM are left out of this comparison, and the functionals may differ more on those. These results aren't independent: each hybrid starts from r²SCAN's structures and spins and tries no other charge, and r²SCAN takes HSE06's band edges."]}, "run_times": {"this_property": ["Our DFT code, r²SCAN single point (2 atoms, 432 k-points): 3 s on 4 vCPUs (AMD EPYC).", "Our DFT code, HSE06 single point with band energies (2 atoms, 432 k-points, bands at 1 k-point): 4 s on 16 vCPUs (AMD EPYC).", "Our DFT code, r²SCAN single point with band energies (2 atoms, 10×10×10 k-mesh, bands at 4 k-points): 3 s on 4 vCPUs (AMD EPYC).", "Our DFT code, r²SCAN DFPT Γ-point phonons, permittivity and Born charges with their ground state (2 atoms, 432 k-points, further k-points of its own for the field's response): 5 s on 4 vCPUs (AMD EPYC).", "pydefect, finite-size charge corrections, 43 runs: 2 to 4 s each on 4 vCPUs, summing to 91 s.", "Its runs, timed or not, include those on the perfect crystal, and any on an element, but not those behind its hull of competing phases."]}}